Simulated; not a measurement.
{"formula": "AgCuGa2Te2Se2", "space_group": "C2", "property": "Seebeck coefficient against doping and temperature", "of": {"carriers": "holes"}, "method": {"name": "Boltzmann equation at a constant relaxation time, on r²SCAN's bands with spin–orbit coupling and without rVV10", "program": "The DFT code and BoltzTraP2 26.3.1", "known_error": "In our tests on 18 doped crystals with gaps under 1 eV in r²SCAN, it missed 76 measured coefficients by 24 μV/K in the median, and nine in ten by under 100."}, "notes": ["BoltzTraP2 interpolated the bands from 312 k-points that symmetry leaves distinct, and misses further points near the edges by about 1 meV.", "The undoped values hang on the gap, and the coefficient above all on the assumption that electrons and holes have the same relaxation time. At 300 and 600 K they hold only for a perfect crystal, since a real one's defects can outnumber so few carriers. At 300 K the coefficient can be tens of μV/K off, since the sums count no state over 18 kT from the Fermi level.", "Each mass is that of one parabolic band with as many holes and the same conductivity or Seebeck coefficient. Those are of the holes alone, and count the undoped crystal's own among them.", "The values without an axis are for grains of all orientations side by side. In so low a symmetry the axes are the conductivity's principal ones, which are found anew at each doping and temperature.", "While one sign of carrier conducts, the coefficient depends on how the relaxation time changes with energy, and not on its length. The second set of values has scattering in proportion to the density of states, which in doped crystals missed measurements by more, nearly always falling short, and sometimes had the wrong sign.", "Doping only moves the Fermi level in the static crystal's bands, which is crude at 10²¹ per cm³. Phonon drag and polarons are left out, and whether the crystal can be so doped or so heated isn't calculated.", "The remaining notes are on the crystal's structure and ground state.", "r²SCAN+rVV10 puts Cu's and Ag's filled d levels too high, so such a compound's gap is typically 0.6 to 1.1 eV too narrow, and can close.", "With spin–orbit coupling a gap in r²SCAN+rVV10 is usually too narrow, so it needn't be nearer the real one than the gap without."], "caution": "Some of these results are doubtful; see the notes after them.", "structure": {"cell": {"a": 8.38, "b": 11.56, "c": 5.911, "beta": 134.21}, "sites": [["Ag", "2a", 0, 0, 0], ["Cu", "2b", 0, 0.7792, 0.5], ["Ga", "2a", 0, 0.5096, 0], ["Ga", "2b", 0, 0.2717, 0.5], ["Te", "4c", 0.2378, 0.6477, 0.9853], ["Se", "4c", 0.2315, 0.3855, 0.466]], "relaxed_in": "r²SCAN+rVV10", "starting_structure": "a calculated one from the Materials Project"}, "values": {"net_doping_per_cm3": [1e+18, 1e+19, 1e+20, 1e+21], "seebeck_coefficient_microvolt_per_K": {"300 K": [440, 258, 122, 50], "600 K": [539, 388, 212, 97], "900 K": [-82, 419, 281, 134]}, "seebeck_coefficient_with_scattering_by_density_of_states_microvolt_per_K": {"300 K": [316, 143, 57, -4], "600 K": [-57, 258, 113, 11], "900 K": [-306, -162, 151, 35]}, "seebeck_coefficient_by_axis_microvolt_per_K": {"best conducting": {"300 K": [420, 239, 116, 58], "600 K": [538, 380, 210, 107], "900 K": [-53, 427, 284, 141]}, "second": {"300 K": [450, 268, 124, 43], "600 K": [540, 389, 210, 84], "900 K": [-90, 410, 272, 120]}, "third": {"300 K": [470, 283, 129, 47], "600 K": [541, 399, 217, 97], "900 K": [-107, 417, 286, 139]}}, "conductivity_over_relaxation_time_1e18_per_ohm_m_s": {"300 K": [0.049, 0.46, 4.0, 29], "600 K": [0.04, 0.38, 3.6, 27], "900 K": [0.16, 0.34, 3.1, 24]}, "conductivity_over_relaxation_time_by_axis_1e18_per_ohm_m_s": {"best conducting": {"300 K": [0.069, 0.62, 4.7, 35], "600 K": [0.05, 0.47, 4.3, 34], "900 K": [0.17, 0.41, 3.7, 31]}, "second": {"300 K": [0.047, 0.45, 4.1, 29], "600 K": [0.041, 0.39, 3.7, 26], "900 K": [0.16, 0.34, 3.1, 23]}, "third": {"300 K": [0.031, 0.31, 3.1, 23], "600 K": [0.03, 0.29, 2.8, 21], "900 K": [0.14, 0.27, 2.5, 20]}}, "undoped_seebeck_coefficient_microvolt_per_K": {"300 K": -636, "600 K": -326, "900 K": -223}, "undoped_seebeck_coefficient_with_scattering_by_density_of_states_microvolt_per_K": {"300 K": -851, "600 K": -420, "900 K": -270}, "undoped_seebeck_coefficient_by_axis_microvolt_per_K": {"best conducting": {"300 K": -568, "600 K": -309, "900 K": -212}, "second": {"300 K": -658, "600 K": -329, "900 K": -226}, "third": {"300 K": -695, "600 K": -341, "900 K": -233}}, "undoped_conductivity_over_relaxation_time_1e18_per_ohm_m_s": {"300 K": 5e-05, "600 K": 0.021, "900 K": 0.21}, "undoped_conductivity_over_relaxation_time_by_axis_1e18_per_ohm_m_s": {"best conducting": {"300 K": 5.5e-05, "600 K": 0.023, "900 K": 0.22}, "second": {"300 K": 5.1e-05, "600 K": 0.022, "900 K": 0.21}, "third": {"300 K": 4.3e-05, "600 K": 0.019, "900 K": 0.19}}, "undoped_carriers_of_each_sign_per_cm3": {"300 K": 140000000000000.0, "600 K": 7.2e+16, "900 K": 8.8e+17}, "fermi_level_below_the_valence_band_top_eV": {"300 K": [-0.06, 0.01, 0.1, 0.3], "600 K": [-0.2, -0.08, 0.06, 0.28], "900 K": [-0.34, -0.19, 0.0, 0.24]}, "conductivity_mass_in_electron_masses": {"300 K": [0.58, 0.61, 0.71, 0.98], "600 K": [0.73, 0.74, 0.79, 1.0], "900 K": [0.87, 0.88, 0.91, 1.2]}, "seebeck_mass_in_electron_masses": {"300 K": [0.66, 0.73, 0.99, 1.7], "600 K": [1.0, 1.0, 1.1, 1.7], "900 K": [1.3, 1.3, 1.4, 1.7]}, "highest_power_factor_over_relaxation_time_1e10_W_per_m_K2_s": {"300 K": 7.3, "600 K": 26, "900 K": 44}, "doping_at_that_power_factor_per_cm3": {"300 K": 1e+21, "600 K": 1e+21, "900 K": 1e+21}, "seebeck_coefficient_at_that_power_factor_microvolt_per_K": {"300 K": 50, "600 K": 97, "900 K": 134}, "with_a_coefficient_of_at_least_100_microvolt_per_K": {"highest_power_factor_over_relaxation_time_1e10_W_per_m_K2_s": {"300 K": 6.1, "600 K": 25}, "doping_at_that_power_factor_per_cm3": {"300 K": 2e+20, "600 K": 9e+20}, "seebeck_coefficient_at_that_power_factor_microvolt_per_K": {"300 K": 100, "600 K": 101}}, "gap_of_these_bands_eV": 0.5}, "ground_state": {"method": "r²SCAN+rVV10", "program": "dft", "energy_above_hull_meV_per_atom": 34, "magnetic_order": "none"}, "notes_on_the_results": {"notes": ["The undoped crystal's own electrons and holes change the coefficient by 10 μV/K or more up to 10¹⁸ per cm³ at 600 K and up to 10¹⁹ at 900 K, and the second set's often at heavier doping and lower temperature too. Those values, of which some even have their sign reversed, hang on the gap, and on giving electrons and holes the same relaxation time. r²SCAN usually makes a gap too narrow. HSE06 gives these bands a gap of 1.07 eV.", "The bands have a gap of 0.50 eV, against a gap of 0.63 eV without spin–orbit coupling.", "Within 0.3 eV of their top, the valence bands have maxima at Γ (one valley) and at Γ (one valley, in one spin–orbit branch, 0.07 eV lower). Where the coupling parts the spins, a valley that is named for a point may lie beside it.", "The highest power factor is sought among the dopings of 10¹⁷ to 10²¹ per cm³ that give the coefficient the carriers' own sign, and leave the Fermi level within 0.5 eV of the gap. At 300, 600 and 900 K it is still rising at one of those limits. At 300 and 600 K its coefficient is under 100 μV/K in size, so the carriers' own conduction of heat would leave a poor thermoelectric."]}, "run_times": {"this_property": ["r²SCAN single point, 2 runs (8 atoms): 11 s (48 k-points) and 45 s (200 k-points) on 4 vCPUs (Intel Xeon).", "r²SCAN single point with band energies, 2 runs (8 atoms, 120 k-points): 23 s (bands at 5 k-points) and 39 s (bands at 180 k-points) on 4 vCPUs.", "r²SCAN+SOC single point with band energies, 4 runs (8 atoms, 96 k-points): from 39 s (bands at 41 k-points) to 65 s (bands at 138 k-points) on 16 vCPUs (AMD EPYC), summing to 3.5 min.", "BoltzTraP2, band interpolation and Boltzmann transport (8 atoms, 12 bands, 312 irreducible k-points): 22 s on 4 vCPUs (AMD EPYC).", "BoltzTraP2, band interpolation and search for valleys (8 atoms, 12 bands, 312 irreducible k-points): 25 s on 4 vCPUs (AMD EPYC).", "Together these used 67 vCPU-minutes."]}}